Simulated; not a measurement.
{"formula": "C3H6Cl9N7OP6", "space_group": "P-1", "property": "orbital make-up of the electronic states", "method": {"name": "r²SCAN+rVV10, with Löwdin's projections of the states", "program": "our DFT code", "known_error": "In our tests on 61 crystals, our DFT code and VASP agreed within 0.05 eV on a centre and 1 point on a share nine times in ten, but another choice of orbitals often changes a share by 10 to 60% of itself, and typically moves a centre by 0.1 eV, or by 0.3 for an early metal's d and 0.7 for a metal's p."}, "notes": ["Our DFT code projects the states on free atoms' orbitals, made orthogonal by Löwdin's method, and our own script averages over energy, so counts and shares are approximate.", "A shell's centre is the mean energy of the middle 80% of its filled states, over all its element's atoms, and its marks are the means around their 10% and 90% points. Its count includes its share of the bonds, so a formally empty shell has one too.", "Energies are from the valence-band top, and states are counted down to −12 eV. A shell may have gaps between its marks, so its centre is a mean and needn't be a level. Weight in a distant band can pull a mark far out, and the centre too.", "The shares of the highest filled and the lowest empty state are means over any states that are degenerate with them. Those within 0.3 eV can differ, since a flatter band nearby can outweigh that state.", "The remaining notes are on the crystal's structure and ground state.", "In a crystal of molecules, the gap in r²SCAN+rVV10 was typically 35 to 45% narrower than by G₀W₀ in our tests."], "caution": "Some of these results are doubtful; see the notes after them.", "values": {"filled_shells": {"C 2p": {"electrons_per_atom": 3.0, "centre_eV": -4.45, "lower_mark_eV": -8.2, "upper_mark_eV": -1.5}, "H 1s": {"electrons_per_atom": 0.7, "centre_eV": -4.67, "lower_mark_eV": -10.1, "upper_mark_eV": -1.4}, "P 3p": {"electrons_per_atom": 1.5, "centre_eV": -5.99, "lower_mark_eV": -9.0, "upper_mark_eV": -3.0}, "O 2p": {"electrons_per_atom": 4.7, "centre_eV": -3.98, "lower_mark_eV": -9.0, "upper_mark_eV": -1.0}, "N 2p": {"electrons_per_atom": 4.3, "centre_eV": -3.01, "lower_mark_eV": -8.6, "upper_mark_eV": -0.5}, "Cl 3p": {"electrons_per_atom": 5.2, "centre_eV": -2.78, "lower_mark_eV": -5.8, "upper_mark_eV": -1.2}}, "shares_within_0.3_eV_of_the_valence_band_top_percent": {"N 2p": 67, "Cl 3p": 15, "O 2p": 6, "C 2p": 5, "H 1s": 3, "P 3p": 2, "the rest": 3}, "shares_within_0.3_eV_of_the_conduction_band_bottom_percent": {"Cl 3p": 37, "P 3p": 17, "N 2p": 2, "the rest": 43}, "shares_of_the_highest_filled_state_percent": {"N 2p": 67, "Cl 3p": 15, "O 2p": 6, "C 2p": 5, "H 1s": 3, "P 3p": 2, "the rest": 3}, "shares_of_the_lowest_empty_state_percent": {"Cl 3p": 37, "P 3p": 19, "N 2p": 2, "the rest": 42}}, "structure": {"cell": {"a": 8.151, "b": 8.904, "c": 14.943, "alpha": 96.34, "beta": 94.72, "gamma": 101.38}, "sites": [["C", "2i", -0.0004, 0.3555, 0.1929], ["C", "2i", 0.0965, 0.3502, 0.1108], ["C", "2i", 0.1913, 0.5083, 0.0984], ["H", "2i", 0.0114, 0.3005, 0.0501], ["H", "2i", 0.0702, 0.7586, 0.7988], ["H", "2i", 0.0839, 0.3999, 0.2549], ["H", "2i", 0.1864, 0.2758, 0.1198], ["H", "2i", 0.2549, 0.5073, 0.0372], ["H", "2i", 0.2827, 0.5604, 0.1567], ["P", "2i", 0.0419, 0.9119, 0.2709], ["P", "2i", 0.0498, 0.3638, 0.8406], ["P", "2i", 0.2345, 0.1352, 0.8524], ["P", "2i", 0.3205, 0.6006, 0.7911], ["P", "2i", 0.3394, 0.732, 0.6354], ["P", "2i", 0.4351, 0.458, 0.6418], ["O", "2i", 0.0724, 0.6095, 0.0862], ["N", "2i", 0.0559, 0.7387, 0.2482], ["N", "2i", 0.1269, 0.0389, 0.7637], ["N", "2i", 0.1252, 0.5416, 0.8158], ["N", "2i", 0.1973, 0.2976, 0.8879], ["N", "2i", 0.3285, 0.7502, 0.7411], ["N", "2i", 0.3884, 0.4603, 0.7426], ["N", "2i", 0.4411, 0.6102, 0.5949], ["Cl", "2i", 0.0908, 0.9724, 0.4044], ["Cl", "2i", 0.1028, 0.6821, 0.5696], ["Cl", "2i", 0.2131, 0.0046, 0.9554], ["Cl", "2i", 0.2365, 0.0557, 0.2263], ["Cl", "2i", 0.2754, 0.2812, 0.5641], ["Cl", "2i", 0.345, 0.6075, 0.3646], ["Cl", "2i", 0.434, 0.9364, 0.5989], ["Cl", "2i", 0.4608, 0.6717, 0.9119], ["Cl", "2i", 0.4778, 0.1535, 0.8364]], "relaxed_in": "r²SCAN+rVV10", "starting_structure": "a measured one from the Crystallography Open Database"}, "ground_state": {"method": "r²SCAN+rVV10", "program": "our DFT code", "energy_above_hull_meV_per_atom": 111, "magnetic_order": "none"}, "notes_on_the_results": {"notes": ["What a shell has below the lowest energy that is counted, as in the 2s bands of N, O and F, is left out, so its count can be short. That limit may run through a band here, so the marks and centres of H 1s may depend on it.", "The rest of the states lies in shells that aren't named, such as most elements' outer s, or in no orbital, as between the atoms. At the conduction-band bottom it is so large that the named shells are a poor description."]}, "run_times": {"this_property": ["Our DFT code, r²SCAN+rVV10 single point with density of states (64 atoms, 36 k-points, 196-point k-mesh for the density of states): 8.2 min on 16 vCPUs (Intel Xeon)."]}}